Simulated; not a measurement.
{"formula": "Cs6AuI2Br3", "space_group": "C2/m", "property": "effective masses", "method": {"name": "r²SCAN+rVV10 without spin–orbit coupling or phonons, as the bare bands' conductivity masses, averaged over each edge's carriers at 300 K", "program": "The DFT code and BoltzTraP2 26.3.1", "known_error": "We have no test on bands as narrow as its holes', whose masses depend strongly on the functional, and whose real carriers often hop as small polarons, while in our tests the electrons' masses of 12 semiconductors were 8% off HSE06's."}, "notes": ["A carrier's mass is the harmonic mean over directions.", "The distance to the next band is the least at one k-point, among the states within 0.1 eV of the edge.", "A density-of-states mass gives the effective density of states at 300 K, and can lie under the conductivity mass where a band isn't parabolic.", "Spin–orbit coupling on its heavy atoms can change the masses markedly.", "Values are capped at 50 mₑ. A heavier mass is only rough, and the interpolation's noise can make it far too light.", "Coordinates of k are in the reciprocal axes of the conventional cell.", "The remaining notes are on the crystal's structure and ground state.", "In our tests on compounds of Rh, Ir, Pd, Pt or Au with oxygen or a halogen, the gap in r²SCAN+rVV10 was typically 30 to 50% narrower than HSE06's, which may itself be too wide."], "values": {"electron_mass_mₑ": 0.81, "electron_masses_by_direction_mₑ": {"along c": 0.52, "along b": 0.57, "normal to the bc plane": 23}, "electron_density_of_states_mass_mₑ": 1.2, "effective_density_of_conduction_states_at_300_K_per_cm3": 3.5e+19, "conduction_bottom_at": "zone-boundary point k = (0, 0, 0.5)", "distance_to_the_next_conduction_band_eV": 0.34, "hole_mass_mₑ": 7.9, "hole_masses_by_direction_mₑ": {"along b": 2.9, "along c": 39, "normal to the bc plane": "over 50"}, "hole_density_of_states_mass_mₑ": 7.0, "effective_density_of_valence_states_at_300_K_per_cm3": 4.7e+20, "valence_top_at": "zone-boundary point k = (0.5, 0.5, −0.5)", "distance_to_the_next_valence_band_eV": 0.57}, "structure": {"cell": {"a": 22.712, "b": 5.204, "c": 10.433, "beta": 103.49}, "sites": [["Cs", "4i", 0.1627, 0, 0.5943], ["Cs", "4i", 0.1654, 0, 0.0703], ["Cs", "4i", 0.4949, 0, 0.2468], ["Au", "2a", 0, 0, 0], ["I", "4i", 0.3344, 0, 0.6676], ["Br", "2c", 0, 0, 0.5], ["Br", "4i", 0.3311, 0, 0.1645]], "relaxed_in": "r²SCAN+rVV10", "starting_structure": "a calculated one from the Alexandria database"}, "ground_state": {"method": "r²SCAN+rVV10", "program": "dft", "energy_above_hull_meV_per_atom": 59, "magnetic_order": "none"}, "notes_on_the_results": {"notes": ["Holes, whose edge lies at the zone-boundary point k = (0.5, 0.5, −0.5): 2.85 mₑ along b, 39.3 along c and 190 normal to the bc plane, with a harmonic mean of 7.87. Their density-of-states mass, with all bands and valleys, is 7.03 mₑ. At the edge's own wavevector, the next band lies 0.71 eV lower. Among the states within 0.1 eV of the edge, that vertical distance falls to about 0.57 eV."]}, "run_times": {"this_property": ["r²SCAN+rVV10 single point with band energies, 5 runs (12 atoms, 25 k-points): from 8 s (bands at 33 k-points) to 38 s (bands at 320 k-points) on 16 vCPUs, summing to 1.8 min.", "BoltzTraP2, band interpolation and Boltzmann transport (12 atoms, 3 bands, 470 irreducible k-points): 3 s on 4 vCPUs (AMD EPYC).", "Together these used 29 vCPU-minutes."]}}